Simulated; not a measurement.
{"formula": "Cd2Re2O7", "space_group": "I-4m2", "property": "relaxed structure and ground state", "method": {"name": "revPBE+D3", "program": "dft", "in_general": "The crystal is relaxed with density functional theory in a plane-wave PAW code, using revPBE+D3, with spin. That is revPBE, a GGA functional, with the D3(BJ) correction for dispersion forces. DFT starts from a learned potential's guess (PET-MAD or PET-OMat) where that lies near the starting structure, and from the starting structure too where the guess goes far. A few collinear magnetic orders are tried wherever a moment survives, and the relaxation keeps the starting symmetry unless such an order lowers it. All this is at 0 K, for perfectly ordered crystals, without zero-point energy, spin–orbit coupling or a Hubbard U."}, "values": {"volume_Å3_per_atom": 12.43, "density_g_per_cm3": 8.62, "formation_energy_eV_per_atom": -1.263, "band_gap_eV": 0.0, "magnetic_order": "none"}, "structure": {"cell": {"a": 7.278, "c": 10.322}, "sites": [["Cd", "8i", 0.2391, 0, 0.8635], ["Re", "8i", 0.2508, 0, 0.3758], ["O", "2a", 0, 0, 0], ["O", "2c", 0, 0.5, 0.25], ["O", "4e", 0, 0, 0.2942], ["O", "4f", 0, 0.5, 0.5805], ["O", "8g", 0.3198, 0.3198, 0], ["O", "8h", 0.2995, 0.7995, 0.25]], "relaxed_in": "revPBE+D3", "starting_structure": "a measured one from the Crystallography Open Database", "before_relaxation": {"space_group": "Fd-3m", "origin_choice": 2, "cell": {"a": 10.219}, "sites": [["Cd", "16c", 0, 0, 0], ["Re", "16d", 0.5, 0.5, 0.5], ["O", "8a", 0.125, 0.125, 0.125], ["O", "48f", 0.4411, 0.125, 0.125]]}}, "measured": ["Measured at an unlisted temperature, in space group Fd-3m: a = 10.219 Å (Donohue et al., Inorganic Chemistry 4, 1152, 1965; COD 4344503). The relaxed volume is 2.5% larger. The relaxed crystal is less symmetric than the measured one: its cell's shape differs by strains of up to 0.2%, and its atoms are displaced by up to 0.22 Å."], "notes_on_the_results": {"notes": ["Relaxed Cd₂Re₂O₇: space group I-4m2, 22 atoms in the primitive cell, 12.43 Å³ per atom, 8.62 g/cm³", "The crystal began in space group Fd-3m with 22 atoms in the primitive cell, and lost some of that symmetry.", "Neighbours: Cd has 8 O at 2.23 to 2.94 Å. Re has 6 O at 1.87 to 2.01 Å [ReO₆ octahedron, angles 84 to 96°]. O1 and O2 have 4 Cd at 2.23 to 2.24 Å. O3 and O6 have 2 Re at 1.98 to 2.01 Å (130 to 134° apart) and 2 Cd at 2.38 to 2.49 Å. O4 and O5 have 2 Re at 1.87 to 1.90 Å (146 to 152° apart) and 2 Cd at 2.78 to 2.94 Å. The shortest Cd–Cd distance is 3.48 Å, Cd–Re 3.53 Å and Re–Re 3.63 Å.", "Formation energy: −1.263 eV per atom, from hcp Cd (space group P6_3/mmc), hcp Re (space group P6_3/mmc) and O₂ molecules.", "Magnetism: no moments.", "This is the lowest state found from 14 collinear starts. On the structure relaxed from parallel spins, rougher runs with fewer k-points give the states these energies in meV per Re, by the share of Re–Re pairs that are opposed: 1/3 at 3.64 Å and 2/3 at 6.30 Å (0.6 μB on Re), −24; 2/3 at 3.64 Å and 2/3 at 6.30 Å (0.5 μB on Re), −4.8; half at 3.64 Å and half at 6.30 Å (0.5 μB on Re), −2.2; parallel (0.3 μB on Re), 0. With each relaxed and with the full k-points, this state lies 108 meV per Re below parallel spins. The list leaves out further states, from +11.7 up.", "Band gap (revPBE+D3): none, as the valence and conduction bands overlap, by at least 0.30 eV. The density of states at the Fermi level, averaged over about 0.1 eV, is 0.23 per eV per atom."]}, "run_times": {"this_calculation": ["revPBE+D3 single point, 18 runs: from 5 s (22 atoms, 4×4×4 k-mesh, light settings) to 23 s (44 atoms, 32 k-points, spin-polarised, light settings) on 4 vCPUs (AMD EPYC), summing to 3.6 min.", "revPBE+D3 single point, 2 runs (44 atoms, 245 k-points, spin-polarised): 76 to 77 s each on 16 vCPUs (Intel Xeon).", "revPBE+D3 relaxation, 3 runs (spin-polarised): from 23 s (22 atoms, 5×5×5 k-mesh, 5 steps) to 6.8 min (44 atoms, 72 k-points, 14 steps) on 16 vCPUs, summing to 10 min.", "revPBE+D3 single point with band energies, 2 runs (22 atoms, 200 k-points): 19 s (bands at 94 k-points) and 47 s (bands at 249 k-points) on 16 vCPUs.", "revPBE+D3 single point with band energies (22 atoms, 200 k-points, bands at 16 k-points): 20 s on 4 vCPUs (AMD EPYC).", "s-dftd3, D3 dispersion energies at several volumes (44 atoms): 1 s on 4 vCPUs (AMD EPYC).", "Together these used 3.9 vCPU-hours."]}}